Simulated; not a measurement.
{"property": "hyperfine couplings of a paramagnetic defect, as ESR and ENDOR would see them", "host": "wurtzite AlN", "formula": "AlN", "defect": "Be on a site of Al next to Sc on a site of Al", "symbol": "Be_Al–Sc_Al", "charge": 1, "spin_S": "1", "method": "Every coupling is calculated by DFT, and not measured, in the plane-wave PAW program VASP 6.6.1 (a patched build), with the tensors as in Szász, Hornos, Marsman and Gali (Phys. Rev. B 88, 075202). Each is under its method's name: the screened hybrid HSE06; DD-PBE0, an unscreened hybrid with a share of 1/ε∞ = 0.236 of exact exchange (with ε∞ from r²SCAN in our DFT code); the meta-GGA r²SCAN; or the GGA PBEsol. With less exact exchange a trapped carrier tends to spread further. The cell has 160 sites, on r²SCAN's lattice from our DFT code, with the Γ point alone, a cutoff of 400 eV and the PAW files Al_GW, Be_sv, N and Sc_sv. The starting structure and the spin came from an earlier search over sites, shapes and spins, in r²SCAN and HSE06 in our DFT code. HSE06 relaxed it at that spin, aiming at forces under 0.05 eV/Å. Each method was then made self-consistent at that one structure and spin, from HSE06's orbitals. To show the one k-point's error, which is probably smaller in the hybrids, PBEsol was also run on a 2×2×2 Monkhorst–Pack mesh. The contact term includes VASP's perturbative term for the core's polarisation at N and Sc, which VASP finds with a GGA's potential in every method. It leaves out the frozen core's polarisation at Al. No zero-field splitting is given, since this method can't give one for spins on heavier atoms or on separate anions. The calculation is scalar-relativistic, with no spin–orbit coupling, and so has no g shift and no orbital term. It has no vibrations either. Nuclear spins, moments and abundances are from EasySpin's table, after Stone (IAEA INDC(NDS)-0658 and 0650).", "lab_check": "For nuclei other than transition-metal guests' own, the method passed its check against 73 measured couplings of 45 centres: HSE06's median error in a coupling's size was 7%, with 65 within 30%. DD-PBE0's was 7%, r²SCAN's 10% and PBEsol's 19%. HSE06's median error in 16 measured quadrupole couplings' sizes was 8%, and 58 of 71 centres had the point group of their source's model. Signs weren't checked, and many of the measured values were read from abstracts or from others' tables. Another 8 measured centres have no finished calculation.", "known_error": "In tests in HSE06 on a few centres, the largest coupling of the atom with the most spin changed by up to 7% in a cell twice as large (5 centres, in SiC, AlN, Si₃N₄ and HfO₂), by up to 3% with a higher cutoff and finer grids (9 centres), and by under 1% when relaxed further (10). In the first two of those tests, weaker couplings changed by up to 11% and 6%. All of those were at the Γ point. For five more centres in smaller cells of InGaZnO₄, In₂O₃ and ZnO, three of them at a mean-value point, the higher cutoff and finer grids changed none by over 4%. In narrower gaps the spin reaches further, and the errors are larger: for Se⁺ in Si, in PBEsol, 512 sites on a mesh changed the nearest Si's coupling by about 20%, and a weaker one by over a factor of two. Each PAW file was tested on a few small radicals or free ions, against all-electron X2C in PySCF in the same functional, with the coupling's operator by our own code. Each isotope below has VASP's error in a for the worst test with s-like spin, and for the worst with pure p or d spin, whose a comes from polarisation alone, where there was such a test. Those errors are percentages of the all-electron HSE06 value, and a positive one lies on the side away from zero. With p or d spin, much of r²SCAN's and PBEsol's difference from HSE06 in a is this error in the core's treatment, so b and the atoms' spins compare the functionals more fairly. The field gradients weren't tested in that way. Quadrupole couplings of B, Zn, Ga, Ge and In may be somewhat off. Searching 61 defects again, with three times the random moves, found a lower state at 7 of their 183 stable charges (4%).", "definitions": "Couplings are for H = S·A·I, with the state's whole spin S, and include the sign of the isotope's magnetic moment. The isotropic part a is the contact term. The axial part b is half of the dipolar principal value of largest size, so an axial tensor has a + 2b along its axis and a − b across it. At g = 2, 28.0 MHz splits a line by 1 mT. Vzz is the electric field gradient's principal value of largest size, and η is |Vxx − Vyy|/|Vzz|. In the methods other than HSE06, b and Vzz are from the principal values whose axes lie nearest to HSE06's. An atom's spin is the net spin, in electrons, of all the space that is nearer to it than to any other atom, so a vacancy's is shared among its neighbours. The parts by angular momentum are those within its PAW sphere, which misses much of a diffuse orbital and can take in some of a neighbour's. Places are in Å from the defect's middle. They and the axes are in the Cartesian frame of the primitive cell below. A small v is a vacancy.", "notes": ["In PBEsol and PBEsol on the mesh a level is partly filled, or a filled one lies above an empty one, so there the state isn't a gapped ground state at this spin.", "The quadrupole coupling of Al may be somewhat too small, through its PAW file.", "The quadrupole coupling of Be may be somewhat too large, through its PAW file.", "In r²SCAN the a of Be is a little rough. "], "structure_in_HSE06": {"in_words": "One Sc lies on a 4-fold site of Al, with 4 N at 2.02 to 2.14 Å. One Be lies 0.44 Å from a 4-fold site of Al, with 3 N at 1.67 to 1.71 Å. Those two atoms are 3.15 Å apart.", "atoms_as_element_x_y_z_spin": ["Sc 1.57 -0.05 0.16 0.06", "Be -1.57 0.05 -0.16 0.01", "N -1.45 1.71 -0.32 0.04", "N -2.95 -0.89 -0.34 0.13", "N -0.26 -1.02 -0.42 0.69", "N 1.65 1.90 -0.36 0.00", "N 3.31 -0.97 -0.36 0.01", "N 1.65 -0.03 2.22 0.00", "N -1.45 -0.02 2.41 0.77"]}, "spin_on_all_atoms_by_element": {"HSE06": {"Al": 0.01, "Be": 0.01, "N": 1.92, "Sc": 0.06}, "DD-PBE0": {"Al": 0.01, "Be": 0.01, "N": 1.92, "Sc": 0.06}, "r²SCAN": {"Al": 0.01, "Be": 0.0, "N": 1.93, "Sc": 0.06}, "PBEsol": {"Al": 0.05, "Be": 0.01, "N": 1.9, "Sc": 0.05}, "PBEsol on the mesh": {"Al": 0.05, "Be": 0.01, "N": 1.89, "Sc": 0.05}}, "isotopes": {"⁴⁵Sc": {"I": "7/2", "γ/2π_MHz/T": 10.359, "Q_barn": -0.22, "natural_abundance_percent": 100.0, "tests_on_radicals": {"with pure d spin": {"all_electron_a_in_HSE06_MHz": -230, "VASP's_error_percent": {"HSE06": 3, "r²SCAN": -24, "PBEsol": 4}}, "with s-like spin": {"all_electron_a_in_HSE06_MHz": 1569, "VASP's_error_percent": {"HSE06": -4, "r²SCAN": 1, "PBEsol": -4}}, "VASP's_error_in_b_in_HSE06_percent": 13}}, "⁹Be": {"I": "3/2", "γ/2π_MHz/T": -5.983, "Q_barn": 0.0529, "natural_abundance_percent": 100.0, "tests_on_radicals": {"with s-like spin": {"all_electron_a_in_HSE06_MHz": -180, "VASP's_error_percent": {"HSE06": 0, "r²SCAN": -8, "PBEsol": 1}}, "VASP's_error_in_b_in_HSE06_percent": -4}}, "¹⁴N": {"I": "1", "γ/2π_MHz/T": 3.078, "Q_barn": 0.02044, "natural_abundance_percent": 99.632, "tests_on_radicals": {"with s-like spin": {"all_electron_a_in_HSE06_MHz": 127, "VASP's_error_percent": {"HSE06": 2, "r²SCAN": 13, "PBEsol": 5}}, "with pure p spin": {"all_electron_a_in_HSE06_MHz": 26.2, "VASP's_error_percent": {"HSE06": 6, "r²SCAN": 67, "PBEsol": 22}}, "VASP's_error_in_b_in_HSE06_percent": 3}}, "²⁷Al": {"I": "5/2", "γ/2π_MHz/T": 11.103, "Q_barn": 0.1466, "natural_abundance_percent": 100.0, "tests_on_radicals": {"with s-like spin": {"all_electron_a_in_HSE06_MHz": 640, "VASP's_error_percent": {"HSE06": -1, "r²SCAN": -5, "PBEsol": 0}}, "with pure p spin": {"all_electron_a_in_HSE06_MHz": -118, "VASP's_error_percent": {"HSE06": 4, "r²SCAN": 11, "PBEsol": -4}}, "VASP's_error_in_b_in_HSE06_percent": 0}}}, "about_the_shells": "No symmetry was imposed on the runs. The approximate point group has those of the crystal's operations that keep the nearby atoms within 0.07 Å (0.2 Å in a flexible network, if its bonds match), and the main spins and their couplings within 15%, in HSE06 or on a mesh if one was run. Spins and tensors are averaged over it, since the supercell and its k-point often have less symmetry than the defect. Where they split like nuclei by more than that, the group found is too low. A shell is the nuclei of one element that lie about as far from the defect's middle and whose principal values match within about 5% of the largest, by symmetry or by chance. Its values are their mean, and its place, neighbours and axis are those of one of them. Only the defect's own atoms, those with the most spin and the most strongly coupled are given, and none that lies nearly as close to the defect's image in the next cell. The values are for one frozen structure, whose spin can be gathered on fewer atoms than ESR finds. A real centre that hops or tunnels between like distortions shows their average, and one on another of the host's sites may differ.", "approximate_point_group": "C1", "shells": [{"nucleus": "⁴⁵Sc", "count": 1, "role": "the defect's own", "place_Å": "1.57 -0.05 0.16", "from_the_nearest_atom_with_the_most_spin_Å": 3.77, "neighbours": "4 N at 2.02 to 2.14 Å", "spin_on_each_atom": {"HSE06": 0.063, "DD-PBE0": 0.063, "r²SCAN": 0.059, "PBEsol": 0.047, "PBEsol on the mesh": 0.048}, "spin_in_its_sphere_in_HSE06": {"s": 0.005, "p": 0.024, "d": 0.058}, "isotropic_a_MHz": {"HSE06": 36.9, "DD-PBE0": 36.5, "r²SCAN": 29.1, "PBEsol": 8.55, "PBEsol on the mesh": 17.7}, "core's_part_of_a_in_HSE06_MHz": -4.34, "axial_b_MHz": {"HSE06": 13.7, "DD-PBE0": 13.7, "r²SCAN": 13.1, "PBEsol": 10.1, "PBEsol on the mesh": 9.91}, "principal_values_in_HSE06_MHz": [64.2, 23.7, 22.8], "axis_of_b_in_HSE06": "0.88 0.40 0.25", "quadrupole_coupling_eQVzz/h_MHz": {"HSE06": -19.1, "DD-PBE0": -19.1, "r²SCAN": -16.8, "PBEsol": -12.0, "PBEsol on the mesh": -12.7}, "η_in_HSE06": 0.49}, {"nucleus": "⁹Be", "count": 1, "role": "the defect's own", "place_Å": "-1.57 0.05 -0.16", "from_the_nearest_atom_with_the_most_spin_Å": 2.57, "neighbours": "3 N at 1.67 to 1.71 Å", "spin_on_each_atom": {"HSE06": 0.005, "DD-PBE0": 0.006, "r²SCAN": 0.002, "PBEsol": 0.01, "PBEsol on the mesh": 0.012}, "spin_in_its_sphere_in_HSE06": {"s": -0.006, "p": -0.003}, "isotropic_a_MHz": {"HSE06": 3.87, "DD-PBE0": 3.82, "r²SCAN": 4.2, "PBEsol": 1.36, "PBEsol on the mesh": 1.54}, "axial_b_MHz": {"HSE06": -0.37, "DD-PBE0": -0.37, "r²SCAN": -0.29, "PBEsol": -0.17, "PBEsol on the mesh": -0.18}, "principal_values_in_HSE06_MHz": [4.36, 4.11, 3.13], "axis_of_b_in_HSE06": "0.75 -0.60 -0.27", "quadrupole_coupling_eQVzz/h_MHz": {"HSE06": 1.98, "DD-PBE0": 1.97, "r²SCAN": 1.9, "PBEsol": 1.86, "PBEsol on the mesh": 1.86}, "η_in_HSE06": 0.52}, {"nucleus": "¹⁴N", "count": 1, "role": "the one with the most spin in HSE06", "place_Å": "-1.45 -0.02 2.41", "neighbours": "3 Al at 1.89 Å", "spin_on_each_atom": {"HSE06": 0.766, "DD-PBE0": 0.763, "r²SCAN": 0.727, "PBEsol": 0.608, "PBEsol on the mesh": 0.62}, "spin_in_its_sphere_in_HSE06": {"s": 0.017, "p": 0.487}, "isotropic_a_MHz": {"HSE06": 10.7, "DD-PBE0": 10.5, "r²SCAN": 21.1, "PBEsol": 7.7, "PBEsol on the mesh": 7.85}, "core's_part_of_a_in_HSE06_MHz": -17.5, "axial_b_MHz": {"HSE06": 17.7, "DD-PBE0": 17.6, "r²SCAN": 17.1, "PBEsol": 14.0, "PBEsol on the mesh": 14.2}, "principal_values_in_HSE06_MHz": [46.0, -6.97, -6.94], "axis_of_b_in_HSE06": "-0.02 0.02 1.00", "quadrupole_coupling_eQVzz/h_MHz": {"HSE06": 5.77, "DD-PBE0": 5.77, "r²SCAN": 5.47, "PBEsol": 4.56, "PBEsol on the mesh": 4.64}, "η_in_HSE06": 0.01}, {"nucleus": "¹⁴N", "count": 1, "place_Å": "-0.26 -1.02 -0.42", "from_the_nearest_atom_with_the_most_spin_Å": 3.23, "neighbours": "1 Be at 1.71 Å, 2 Al at 1.94 to 1.97 Å and 1 Sc at 2.14 Å", "spin_on_each_atom": {"HSE06": 0.686, "DD-PBE0": 0.683, "r²SCAN": 0.612, "PBEsol": 0.439, "PBEsol on the mesh": 0.457}, "spin_in_its_sphere_in_HSE06": {"s": 0.018, "p": 0.458}, "isotropic_a_MHz": {"HSE06": 12.6, "DD-PBE0": 12.3, "r²SCAN": 20.2, "PBEsol": 6.58, "PBEsol on the mesh": 7.53}, "core's_part_of_a_in_HSE06_MHz": -16.4, "axial_b_MHz": {"HSE06": 15.7, "DD-PBE0": 15.7, "r²SCAN": 14.1, "PBEsol": 9.0, "PBEsol on the mesh": 9.49}, "principal_values_in_HSE06_MHz": [44.1, -3.94, -2.25], "axis_of_b_in_HSE06": "0.82 0.53 0.21", "quadrupole_coupling_eQVzz/h_MHz": {"HSE06": 4.8, "DD-PBE0": 4.78, "r²SCAN": 4.09, "PBEsol": 2.29, "PBEsol on the mesh": 2.49}, "η_in_HSE06": 0.06}, {"nucleus": "²⁷Al", "count": 1, "place_Å": "-1.45 1.83 2.77", "from_the_nearest_atom_with_the_most_spin_Å": 1.89, "neighbours": "4 N at 1.87 to 1.90 Å", "spin_on_each_atom": {"HSE06": -0.002, "DD-PBE0": -0.002, "r²SCAN": -0.004, "PBEsol": 0.001, "PBEsol on the mesh": 0.0}, "spin_in_its_sphere_in_HSE06": {"s": -0.003, "p": -0.005, "d": 0.004}, "isotropic_a_MHz": {"HSE06": -13.9, "DD-PBE0": -13.8, "r²SCAN": -13.8, "PBEsol": -11.1, "PBEsol on the mesh": -11.1}, "axial_b_MHz": {"HSE06": 0.57, "DD-PBE0": 0.57, "r²SCAN": 0.43, "PBEsol": 0.42, "PBEsol on the mesh": 0.45}, "principal_values_in_HSE06_MHz": [-14.6, -14.3, -12.8], "axis_of_b_in_HSE06": "-0.02 0.99 0.13", "quadrupole_coupling_eQVzz/h_MHz": {"HSE06": 5.0, "DD-PBE0": 5.0, "r²SCAN": 4.73, "PBEsol": 4.59, "PBEsol on the mesh": 4.63}, "η_in_HSE06": 0.3}, {"nucleus": "²⁷Al", "count": 1, "place_Å": "0.06 -2.80 0.29", "from_the_nearest_atom_with_the_most_spin_Å": 3.81, "neighbours": "4 N at 1.85 to 1.94 Å", "spin_on_each_atom": {"HSE06": -0.002, "DD-PBE0": -0.002, "r²SCAN": -0.003, "PBEsol": 0.001, "PBEsol on the mesh": 0.001}, "spin_in_its_sphere_in_HSE06": {"s": -0.003, "p": -0.003, "d": 0.004}, "isotropic_a_MHz": {"HSE06": -13.2, "DD-PBE0": -13.1, "r²SCAN": -12.1, "PBEsol": -7.77, "PBEsol on the mesh": -8.36}, "axial_b_MHz": {"HSE06": 0.85, "DD-PBE0": 0.85, "r²SCAN": 0.65, "PBEsol": 0.48, "PBEsol on the mesh": 0.55}, "principal_values_in_HSE06_MHz": [-14.4, -13.7, -11.5], "axis_of_b_in_HSE06": "-0.10 0.98 -0.19", "quadrupole_coupling_eQVzz/h_MHz": {"HSE06": 8.07, "DD-PBE0": 8.06, "r²SCAN": 7.14, "PBEsol": 6.15, "PBEsol on the mesh": 6.27}, "η_in_HSE06": 0.55}, {"nucleus": "²⁷Al", "count": 1, "place_Å": "-3.06 -0.94 2.77", "from_the_nearest_atom_with_the_most_spin_Å": 1.89, "neighbours": "4 N at 1.87 to 1.89 Å", "spin_on_each_atom": {"HSE06": -0.002, "DD-PBE0": -0.001, "r²SCAN": -0.003, "PBEsol": 0.001, "PBEsol on the mesh": 0.001}, "spin_in_its_sphere_in_HSE06": {"s": -0.003, "p": -0.005, "d": 0.004}, "isotropic_a_MHz": {"HSE06": -13.7, "DD-PBE0": -13.6, "r²SCAN": -13.6, "PBEsol": -10.8, "PBEsol on the mesh": -10.9}, "axial_b_MHz": {"HSE06": 0.53, "DD-PBE0": 0.54, "r²SCAN": 0.4, "PBEsol": 0.41, "PBEsol on the mesh": 0.43}, "principal_values_in_HSE06_MHz": [-14.3, -14.1, -12.6], "axis_of_b_in_HSE06": "0.88 0.46 -0.12", "quadrupole_coupling_eQVzz/h_MHz": {"HSE06": 4.75, "DD-PBE0": 4.75, "r²SCAN": 4.47, "PBEsol": 4.36, "PBEsol on the mesh": 4.36}, "η_in_HSE06": 0.26}, {"nucleus": "²⁷Al", "count": 1, "place_Å": "0.14 -0.96 2.82", "from_the_nearest_atom_with_the_most_spin_Å": 1.89, "neighbours": "4 N at 1.86 to 1.89 Å", "spin_on_each_atom": {"HSE06": -0.001, "DD-PBE0": -0.001, "r²SCAN": -0.003, "PBEsol": 0.0, "PBEsol on the mesh": 0.0}, "spin_in_its_sphere_in_HSE06": {"s": -0.003, "p": -0.005, "d": 0.004}, "isotropic_a_MHz": {"HSE06": -13.6, "DD-PBE0": -13.6, "r²SCAN": -13.6, "PBEsol": -10.3, "PBEsol on the mesh": -10.5}, "axial_b_MHz": {"HSE06": 0.45, "DD-PBE0": 0.45, "r²SCAN": 0.32, "PBEsol": 0.34, "PBEsol on the mesh": 0.35}, "principal_values_in_HSE06_MHz": [-14.2, -14.0, -12.8], "axis_of_b_in_HSE06": "0.87 -0.48 0.11", "quadrupole_coupling_eQVzz/h_MHz": {"HSE06": 3.51, "DD-PBE0": 3.5, "r²SCAN": 3.16, "PBEsol": 2.9, "PBEsol on the mesh": 2.91}, "η_in_HSE06": 0.21}], "agreement_between_methods": {"about": "Each is against HSE06. The overlap is 1 − Σ|s − s′|/Σ(|s| + |s′|) over all atoms, and is 1 where their spins are the same. The counts and the mean are over the shells above that have a principal value of 5 MHz or more in HSE06, and the mean is of the changes' sizes, in the principal value whose axis lies nearest to that of HSE06's largest. DD-PBE0 has nearly HSE06's share of exact exchange in this host, so their agreement is little test.", "DD-PBE0": {"overlap_of_the_atoms'_spins": 1.0, "shells_with_the_same_sign_of_a": "7 of 7", "same_strongest_shell": true, "mean_change_in_the_largest_principal_value_percent": 1}, "r²SCAN": {"overlap_of_the_atoms'_spins": 0.94, "shells_with_the_same_sign_of_a": "7 of 7", "same_strongest_shell": false, "mean_change_in_the_largest_principal_value_percent": 8}, "PBEsol": {"overlap_of_the_atoms'_spins": 0.79, "shells_with_the_same_sign_of_a": "7 of 7", "same_strongest_shell": false, "mean_change_in_the_largest_principal_value_percent": 33}}, "host_crystal": {"space_group": "P6_3mc", "primitive_cell_Å": ["3.1071 0.0000 0.0000", "-1.5536 2.6908 0.0000", "0.0000 0.0000 4.9789"], "supercell_matrix": [[-4, 0, 0], [1, -2, 2], [2, 5, 0]], "nearest_image_Å": 12.4}, "run_times": ["a rough start in PBEsol or PBEsol+U, an HSE06 relaxation, and the couplings in HSE06 and then in the three other methods, and in PBEsol on a mesh, in VASP (160 atoms): 9,403 s on 16 vCPUs (AMD EPYC)."]}